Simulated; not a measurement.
{"formula": "Ca3SbBO3", "space_group": "P6_3/mmc", "property": "Mössbauer parameters", "of": {"nucleus": "121Sb"}, "method": {"name": "r²SCAN", "program": "dft", "known_error": "In our tests its isomer shifts missed 16 measured ones by 0.5 mm/s on average, and its quadrupole couplings missed 83 measured ones of various elements, three of them Sb's, by 10% in the median."}, "notes": ["The parameters are for atoms at rest. Velocities are for the γ ray of 37.13 keV. The coupling is eQVzz, for the ground level's tabulated quadrupole moment Q of −543 mb (Stone, IAEA, INDC(NDS)-0833, 2021).", "The isomer shift is against InSb, from the density at the nucleus by a straight line that is fitted to the measured shifts of 16 sites. In our tests that line put InSb itself at +0.47 mm/s, and not at zero. How well it ranks similar crystals hasn't been tested.", "Spin–orbit coupling is left out, which can move the gradients at and beside Sb. In our tests it moved some heavy elements' by next to nothing, and Bi's in Bi₂Se₃ by over half.", "The remaining notes are on the crystal's structure and ground state.", "The gap in r²SCAN is typically 20 to 30% too narrow, by our tests.", "With spin–orbit coupling a gap in r²SCAN is usually too narrow, so it needn't be nearer the real one than the gap without."], "values": {"sites": {"Sb": {"isomer_shift_mm_per_s": 1.93, "quadrupole_coupling_mm_per_s": 1.8, "Vzz_1e21_V_per_m2": -4.11, "asymmetry": 0, "Vzz_axis": "along c (towards a neighbouring Ca)"}}}, "structure": {"cell": {"a": 5.132, "c": 12.781}, "sites": [["Ca", "2b", 0, 0, 0.25], ["Ca", "4f", "1/3", "2/3", 0.6135], ["Sb", "2a", 0, 0, 0], ["B", "2c", "1/3", "2/3", 0.25], ["O", "6h", 0.4879, 0.9758, 0.25]], "relaxed_in": "r²SCAN", "starting_structure": "a calculated one, made by putting other elements into a structure from the Materials Project or the Crystallography Open Database and relaxing it with the learned potential PET-OMat"}, "ground_state": {"method": "r²SCAN", "program": "dft", "energy_above_hull_meV_per_atom": 0, "magnetic_order": "none"}, "notes_on_the_results": {"notes": ["By Löwdin's projections, Sb's valence shell holds 1.56 s and 4.39 p electrons, of which the p orbital along the axis of Vzz holds 1.45 electrons, and the two across it 1.47 each on average. These counts move charge from anions to cations, so they compare only between sites with like neighbours, and to about 0.03 electron. In our tests an imbalance of under 0.2 electron followed the gradient poorly. In a few test crystals an s electron was worth about −19 mm/s of shift, and a p electron +1."]}, "run_times": {"this_property": ["r²SCAN single point with electric field gradients (16 atoms, 192 k-points): 10 s on 4 vCPUs (AMD EPYC).", "r²SCAN single point (16 atoms, 192 k-points): 12 s on 4 vCPUs (AMD EPYC).", "Together these used 88 vCPU-seconds."]}}